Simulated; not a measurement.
{"formula": "GaAl2As3", "space_group": "Cc", "property": "point defect", "of": {"defect": "As on Ga's site"}, "method": {"name": "DD-RSH-CAM supercell at one k-point, with the atoms held where r²SCAN left them after a search in PBEsol, and corrected for its size", "program": "VASP 6.6.1, with our DFT code for the band gap and the permittivities, and pydefect 0.10.1 for the correction", "known_error": "This sort of defect wasn't checked systematically, but donors' levels deeper than 0.1 eV were 0.4 eV from measured ones on average, and anion vacancies' 0.2 eV."}, "notes": ["Only the nearest neighbours are listed, so longer bonds may be left out.", "The remaining notes are on the crystal's structure and ground state.", "The gap in r²SCAN is typically 20 to 30% too narrow, by our tests."], "caution": "Some of these results are doubtful; see the notes after them.", "structure": {"cell": {"a": 6.948, "b": 12.043, "c": 6.948, "beta": 109.41}, "sites": [["Ga", "4a", 0, 0.0831, 0], ["Al", "4a", 0.0001, 0.2499, 0.4999], ["Al", "4a", 0.4993, 0.0834, 0.4999], ["As", "4a", 0.3745, 0.4166, 0.1248], ["As", "4a", 0.3749, 0.2501, 0.6251], ["As", "4a", 0.3752, 0.0834, 0.125]], "relaxed_in": "r²SCAN", "starting_structure": "a calculated one from the Alexandria database"}, "values": {"host_band_gap_eV": 2.16, "stable_charges": [2, 1, 0, -1], "transition_levels": [{"charges": "+2/+1", "above_valence_band_eV": 0.74, "below_conduction_band_eV": 1.42}, {"charges": "+1/0", "above_valence_band_eV": 1.15, "below_conduction_band_eV": 1.01}, {"charges": "0/-1", "above_valence_band_eV": 2.1, "below_conduction_band_eV": 0.06}]}, "ground_state": {"method": "r²SCAN", "program": "our DFT code", "energy_above_hull_meV_per_atom": 3, "magnetic_order": "none"}, "notes_on_the_results": {"notes": ["Charges from +2 to −4 were calculated, in a supercell of 48 atoms whose images lie 10.6 Å apart. There, at one mean-value k-point, away from Γ, VASP relaxed 27 defect structures with PBEsol, and then, with r²SCAN, the best at each charge that the defect held. A relaxation stops, often at its first step in the second functional, once it is predicted to gain under 4 meV more in the first or 8 meV in the second, and that gain is counted. One that runs out of steps may have up to 50 meV left. The size correction (after Kumagai and Oba) uses a static permittivity of 11.2.", "VASP then ran DD-RSH-CAM on five of the defect's structures and on the perfect cell, with the atoms held. Those are the states that were stable in r²SCAN or might become so, and the hybrid hasn't tested any other charge. The valence-band top is the perfect cell's highest level, moved by r²SCAN's step from its k-point to the true top, and the gap of 2.2 eV is DD-RSH-CAM's by our DFT code. DD-RSH-CAM's share of exact exchange falls from 100% at short range to 11% at long range, which is the inverse of the crystal's electronic permittivity, and is half way between at 0.4 Å.", "As the Fermi level rises through the gap, the defect's charge goes from +2 to +1, then 0, then −1. (+2/+1) lies 0.74 eV above the valence-band top and 1.42 eV below the conduction-band bottom. (+1/0) lies 1.15 eV above the valence-band top and 1.01 eV below the conduction-band bottom. (0/−1) lies 2.10 eV above the valence-band top and 0.06 eV below the conduction-band bottom.", "Counting from the valence-band top, the study from r²SCAN's energies, in HSE06's gap of 2.1 eV, has (+2/+1) at 0.54 eV; (+1/0) at 0.99 eV; (0/−1) at 2.00 eV. That puts (+2/+1) 1.54 eV, (+1/0) 1.09 eV and (0/−1) 0.08 eV below HSE06's conduction-band bottom.", "At a charge of +2, it has 4 As at 2.48 Å, where Ga had 4 As at 2.46 Å. At a charge of +1, with one unpaired electron and 82% of the atoms' spin on five As, it has 4 As at 2.54 to 2.56 Å, where Ga had 4 As at 2.46 Å. At a charge of 0, it has 4 As at 2.58 to 2.67 Å, where Ga had 4 As at 2.46 Å. At a charge of −1, with one unpaired electron and 45% of the atoms' spin on one As, it has 3 As at 2.54 Å, where Ga had 4 As at 2.46 Å (of which 1 As is now 3.26 Å away), and lies 1.0 Å off the site.", "The level (0/−1) lies so near the conduction-band bottom that the charge −1 may not be stable."]}, "run_times": {"this_property": ["Our DFT code, r²SCAN DFPT permittivity and Born charges with their ground state (12 atoms, 4×4×4 k-mesh, 6×6×6 k-mesh for the density and further k-points of its own for the field's response): 7 s on one H100 GPU.", "Our DFT code, RPA@r²SCAN dielectric matrix at one q-point with its ground state (12 atoms, 3 k-points, 1,144 empty bands, 150 eV screening cutoff): 32 s on 16 vCPUs (Intel Xeon).", "Our DFT code, DD-RSH-CAM single point (12 atoms, 36 k-points): 65 s on 16 vCPUs (Intel Xeon 6975P-C).", "Our DFT code, DD-RSH-CAM's screened stand-in single point with band energies (12 atoms, 36 k-points, bands at 1 k-point): 59 s on 16 vCPUs (AMD EPYC).", "Our DFT code, r²SCAN single point (12 atoms, 36 k-points): 12 s on 4 vCPUs (AMD EPYC).", "Our DFT code, HSE06 single point with band energies (12 atoms, 36 k-points, bands at 1 k-point): 69 s on 16 vCPUs (AMD EPYC).", "Our DFT code, r²SCAN single point with band energies (12 atoms, 80 k-points, bands at 4 k-points): 15 s on 4 vCPUs (AMD EPYC).", "Our DFT code, r²SCAN DFPT Γ-point phonons, permittivity and Born charges with their ground state (12 atoms, 4×4×4 k-mesh, 6×6×6 k-mesh for the density and further k-points of its own for the field's response): 83 s on 16 vCPUs (AMD EPYC).", "pydefect, finite-size charge corrections, 32 runs: 2 to 3 s each on 4 vCPUs, summing to 66 s.", "Its runs, timed or not, include those on the perfect crystal, and the semilocal search for the defect's structures."]}}